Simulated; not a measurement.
{"series": "Loss of I from HfIZ3 as a radical, in the gas", "what_changes": "the ligand Z, which stays", "about": "These values are gathered from the members' own records, and the series may have further members that aren't given here. A pair of members is compared in the methods that have both. The methods disagree on it if two put it in opposite orders, each by more than any stated margin, and it's otherwise too close to tell if one is within that margin. Signs are counted likewise. A percentage is null where the mean size is within the margin. Agreement between methods doesn't show that they're right.", "quantities": [{"quantity": "the reaction's enthalpy at 298 K, in kJ/mol", "methods_and_checks": ["Single points, in Gaussian bases, on PBE0-D3(BJ) structures, with shared vibrational and spin–orbit terms. CCSD(T) is in a triple-zeta basis, with MP2's correction to quadruple zeta. A member may never have been made. The check that follows covers only the members that are marked as within it. On 30 measured transition metals' bond enthalpies (nearly all to F, Cl or methyl, and none of them to Zr or Hf), ωB97M-V is off by a mean of 18 kJ/mol (4.8%), and passes the marks that were set beforehand."], "members": [{"member": "HfCl3I (Z = Cl)", "ωB97M-V": 339.0, "PBE0-D3(BJ)": 350.0, "r²SCAN-D4": 350.1, "ωB97M(2)": 355.6, "CCSD(T)": 355.6}, {"member": "HfI4 (Z = I)", "ωB97M-V": 336.5, "PBE0-D3(BJ)": 352.7, "r²SCAN-D4": 349.9, "ωB97M(2)": 360.2, "CCSD(T)": 358.5}, {"member": "HfI(NMe2)3 (Z = NMe2, dimethylamido)", "ωB97M-V": 399.7, "PBE0-D3(BJ)": 399.7, "r²SCAN-D4": 396.9, "ωB97M(2)": 413.3, "CCSD(T)": 410.4}, {"member": "HfI(OMe)3 (Z = OMe, methoxo)", "ωB97M-V": 366.4, "PBE0-D3(BJ)": 368.8, "r²SCAN-D4": 367.4, "ωB97M(2)": 377.4, "CCSD(T)": 378.0}], "agreement": {"margin": 4.0, "all methods": {"on_each_member's_sign": {"agree": 4, "disagree": 0}, "on_each_pair's_order": {"agree": 5, "disagree": 0, "too_close_to_tell": 1}}, "PBE0-D3(BJ) against ωB97M-V": {"on_each_member's_sign": {"agree": 4, "disagree": 0}, "on_each_pair's_order": {"agree": 5, "disagree": 0, "too_close_to_tell": 1}, "mean_difference": 7.4, "mean_absolute_difference_as_percent_of_the_mean_size": 2.1, "mean_absolute_difference_in_changes_between_members_as_percent_of_their_mean_size": 26.4}, "r²SCAN-D4 against ωB97M-V": {"on_each_member's_sign": {"agree": 4, "disagree": 0}, "on_each_pair's_order": {"agree": 5, "disagree": 0, "too_close_to_tell": 1}, "mean_difference": 5.67, "mean_absolute_difference_as_percent_of_the_mean_size": 2.0, "mean_absolute_difference_in_changes_between_members_as_percent_of_their_mean_size": 27.1}, "ωB97M(2) against ωB97M-V": {"on_each_member's_sign": {"agree": 4, "disagree": 0}, "on_each_pair's_order": {"agree": 5, "disagree": 0, "too_close_to_tell": 1}, "mean_difference": 16.2, "mean_absolute_difference_as_percent_of_the_mean_size": 4.5, "mean_absolute_difference_in_changes_between_members_as_percent_of_their_mean_size": 18.9}, "CCSD(T) against ωB97M-V": {"on_each_member's_sign": {"agree": 4, "disagree": 0}, "on_each_pair's_order": {"agree": 5, "disagree": 0, "too_close_to_tell": 1}, "mean_difference": 15.2, "mean_absolute_difference_as_percent_of_the_mean_size": 4.2, "mean_absolute_difference_in_changes_between_members_as_percent_of_their_mean_size": 17.9}}}, {"quantity": "the length of the bond that breaks, in Å", "methods_and_checks": ["Relaxed in PBE0-D3(BJ), in the DFT code. On 33 measured gas-phase bond lengths, PBE0-D3(BJ) is off by a mean of 0.009 Å (0.5%), and passes the marks that were set beforehand."], "members": [{"member": "HfCl3I (Z = Cl)", "PBE0-D3(BJ)": 2.671}, {"member": "HfI4 (Z = I)", "PBE0-D3(BJ)": 2.662}, {"member": "HfI(NMe2)3 (Z = NMe2, dimethylamido)", "PBE0-D3(BJ)": 2.771}, {"member": "HfI(OMe)3 (Z = OMe, methoxo)", "PBE0-D3(BJ)": 2.751}]}]}